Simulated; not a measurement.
{"formula": "Y2Sc5Ni2", "space_group": "Cmce", "property": "relaxed structure and formation energy", "method": {"name": "r²SCAN", "program": "dft", "known_error": "On alloys and other crystals with few anions or none in our tests, it missed measured formation enthalpies by 0.05 eV per atom and volumes by 1.5% on average. Its competing phases and elements may have used any of our builds. Put on one zero, their energies agreed within 0.13 meV per atom in nine of ten, but about one magnetic run in fifty ended in another state."}, "notes": ["A learned potential took the relaxation's first steps, and DFT finished it. No distortion of lower symmetry was looked for, except any that an order of spins or orbitals brings, so the crystal may be unstable against one.", "The hull is built from a list of measured and predicted phases of these elements, in the same method. Most of those were relaxed by a learned potential and then loosely by DFT, which in a few left the potential's cell as it was.", "In our tests the cohesive energies of 22 transition metals missed by 0.4 eV per atom on average, and a compound carries its elements' errors in proportion.", "The states at the Fermi level are averaged over about 0.1 eV.", "A label such as Sc1 counts that element's sites, in the structure's order.", "The formation energy is relative to hcp Y (ferromagnetic in r²SCAN, unlike the real metal; the moments lower that metal by about 40 meV per Y atom), hcp Sc (ferromagnetic in r²SCAN, unlike the real metal; the moments lower that metal by about 40 meV per Sc atom) and ferromagnetic fcc Ni.", "Our list of phases has no other structure of this formula, so none was compared."], "caution": "Some of these results are doubtful; see the notes after them.", "values": {"formation_energy_eV_per_atom": -0.151, "energy_above_hull_meV_per_atom": 75, "cohesive_energy_eV_per_atom": 4.34, "band_gap_eV": 0.0, "states_at_fermi_level_per_eV_per_atom": 0.96, "unenhanced_sommerfeld_coefficient_mJ_per_K2_per_mol_of_atoms": 2.26, "density_g_per_cm3": 4.18, "volume_Å3_per_atom": 22.95, "magnetic_order": "ferromagnetic", "kind_of_order_is_decided_in_this_method": false, "net_moment_μB_per_formula_unit": 2.13, "dimensions_of_bonding": 3, "is_polar": false, "nearest_neighbours_Å": {"Ni–Ni": 2.3, "Sc–Ni": 2.57, "Y–Y": 3.36}, "neighbours": {"Y": "4 Y (2 at 3.36 and 2 at 3.37 Å) and 6 Sc (4 at 3.40 and 2 at 3.62 Å)", "Sc1": "4 Ni (2 at 2.57 and 2 at 2.58 Å) and 8 Sc (4 at 3.15 and 4 at 3.16 Å) [cuboctahedron]", "Sc2": "3 Ni (1 at 2.76, 1 at 2.83 and 1 at 2.84 Å), 7 Sc at 3.15 to 3.41 Å and 3 Y (2 at 3.40 and 1 at 3.62 Å)", "Ni": "1 Ni at 2.30 Å and 8 Sc at 2.57 to 2.84 Å"}, "lowest_mixture_of_other_formulas": [{"formula": "Sc3Ni", "space_group": "Pnma", "share_of_atoms": 0.444, "formation_energy_eV_per_atom": -0.257, "structure_is_by_analogy": true}, {"formula": "Sc2Ni", "space_group": "Pnma", "share_of_atoms": 0.333, "formation_energy_eV_per_atom": -0.337, "structure_is_by_analogy": true}, {"formula": "Y", "share_of_atoms": 0.222}], "energy_above_that_mixture_meV_per_atom": 75}, "structure": {"cell": {"a": 19.467, "b": 6.526, "c": 6.505}, "sites": [["Y", "8d", 0.228, 0, 0], ["Sc", "4a", 0, 0, 0], ["Sc", "16g", 0.1049, 0.1743, 0.3274], ["Ni", "8f", 0, 0.125, 0.6249]], "relaxed_in": "r²SCAN", "before_relaxation": {"source": "a calculated one from the Alexandria database", "space_group": "Cmce", "cell": {"a": 19.272, "b": 6.563, "c": 6.536}, "sites": [["Y", "8d", 0.2283, 0, 0], ["Sc", "4a", 0, 0, 0], ["Sc", "16g", 0.1062, 0.1738, 0.3279], ["Ni", "8f", 0, 0.1268, 0.6263]]}}, "notes_on_the_results": {"notes": ["The magnetic order is undecided, since the lowest states are too close to rank with confidence. DFT often gives a metal weak moments that the real one lacks, so this one's may not be real."]}, "run_times": {"relaxation_and_ground_state": ["The learned potential PET-OMat, first guess at the structure, which DFT may not use (18 atoms): 6 s on 4 vCPUs (AMD EPYC).", "r²SCAN single point, 2 runs (18 atoms): 41 s (24 k-points, spin-polarised) and 51 s (120 k-points, light settings) on 4 vCPUs (Intel Xeon).", "r²SCAN single point, 21 runs (spin-polarised): from 20 s (18 atoms, 96 k-points, light settings) to 8.1 min (36 atoms, 50 k-points, light settings) on 16 vCPUs, summing to 51 min.", "r²SCAN relaxation (18 atoms, 120 k-points, spin-polarised, 5 steps): 1.7 min on 16 vCPUs (Intel Xeon).", "r²SCAN single point with band energies (18 atoms, 240 k-points, bands at 110 k-points, spin-polarised): 2.4 min on 16 vCPUs (Intel Xeon).", "Together these used 15 vCPU-hours."]}}